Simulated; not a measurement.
{"formula": "CaMg14MnO16", "space_group": "Pmmm", "property": "Bader charges", "method": {"name": "r²SCAN+U (U = 1.7 eV on Mn), with Bader's analysis of the density", "program": "our DFT code", "known_error": "In our tests on over 100 crystals, our DFT code's and VASP's mean charges of an element differed by 0.01 e in the median, and by about 0.3 e at most, in perchlorates, where our DFT code's match a calculation with all the electrons."}, "notes": ["Sites are numbered by element in the order of the structure's list, and are given only where an element's atoms differ by 0.05 e or more.", "A Bader charge is not an oxidation state: in a salt it's usually smaller, and in an alloy it also counts how the atoms share the space.", "Our own script averages the atoms' charges, and gives any maximum of the density on a bond between two like atoms of a non-metal or metalloid to those atoms.", "The remaining notes are on the crystal's structure and ground state.", "In our tests on oxides of divalent Mn or Ni, the gap in r²SCAN with a U was mostly too narrow, by up to 1.8 eV.", "r²SCAN+U can choose the wrong magnetic order, or give one to a crystal that really has none."], "structure": {"cell": {"a": 4.288, "b": 8.53, "c": 8.538}, "sites": [["Ca", "1a", 0, 0, 0], ["Mg", "1e", 0, 0.5, 0], ["Mg", "1g", 0, 0.5, 0.5], ["Mg", "2o", 0.5, 0.2559, 0], ["Mg", "2p", 0.5, 0.2528, 0.5], ["Mg", "2s", 0.5, 0, 0.2541], ["Mg", "2t", 0.5, 0.5, 0.2506], ["Mg", "4u", 0, 0.2547, 0.2525], ["Mn", "1c", 0, 0, 0.5], ["O", "1b", 0.5, 0, 0], ["O", "1d", 0.5, 0, 0.5], ["O", "1f", 0.5, 0.5, 0], ["O", "1h", 0.5, 0.5, 0.5], ["O", "2m", 0, 0.2641, 0], ["O", "2n", 0, 0.2604, 0.5], ["O", "2q", 0, 0, 0.2575], ["O", "2r", 0, 0.5, 0.2512], ["O", "4v", 0.5, 0.2498, 0.2504]], "relaxed_in": "r²SCAN+U (U = 1.7 eV on Mn)", "starting_structure": "a calculated one from the Materials Project"}, "values": {"mean_charges_e": {"Ca": 1.47, "Mg": 1.74, "Mn": 1.46, "O": -1.71}, "charges_of_unlike_sites_e": {"O1": -1.64, "O2": -1.66, "O3": -1.74, "O4": -1.74, "O5": -1.7, "O6": -1.71, "O7": -1.64, "O8": -1.74, "O9": -1.75}, "mean_basin_volumes_Å3": {"Ca": 9.6, "Mg": 4.6, "Mn": 8.9, "O": 14.3}}, "ground_state": {"method": "r²SCAN+U", "program": "our DFT code", "energy_above_hull_meV_per_atom": 47, "magnetic_order": "antiferromagnetic"}, "run_times": {"this_property": ["Our DFT code, r²SCAN+U single point with Bader charges (64 atoms, 72 k-points, spin-polarised): 66 s on 16 vCPUs (AMD EPYC)."]}}